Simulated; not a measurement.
{"formula": "LiMgAlH6", "space_group": "P4_2nm", "property": "electric field gradients and quadrupole couplings", "method": {"name": "r²SCAN", "program": "dft", "known_error": "In our tests on 74 crystals, 83 quadrupole couplings of various elements lay typically 10% from the measured ones, and within 25% four times in five, though small ones can be far off."}, "notes": ["The gradients are for atoms at rest. Vzz is the tensor's principal value of largest size. A coupling is the size of eQVzz/h, for the isotope's tabulated quadrupole moment Q (Stone, IAEA, INDC(NDS)-0833, 2021). A site's number counts its element's sites in the structure's order.", "Our tests had no ²H.", "The remaining notes are on the crystal's structure and ground state.", "The gap in r²SCAN is typically 20 to 30% too narrow, by our tests."], "caution": "Some of these results are doubtful; see the notes after them.", "values": {"sites": {"Li": {"Vzz_1e21_V_per_m2": -0.02, "asymmetry": 0.27, "isotope": "7Li", "quadrupole_coupling_size_MHz": 0.019, "highest_NQR_line_MHz": 0.01}, "Mg": {"Vzz_1e21_V_per_m2": -0.58, "asymmetry": 0.67, "isotope": "25Mg", "quadrupole_coupling_size_MHz": 2.8, "highest_NQR_line_MHz": 0.78}, "Al": {"Vzz_1e21_V_per_m2": -0.66, "asymmetry": 0.38, "Vzz_axis": "along c", "isotope": "27Al", "quadrupole_coupling_size_MHz": 2.34, "highest_NQR_line_MHz": 0.682}, "H1": {"Vzz_1e21_V_per_m2": 0.78, "asymmetry": 0.63, "isotope": "2H", "quadrupole_coupling_size_MHz": 0.054, "highest_NQR_line_MHz": 0.049}, "H2": {"Vzz_1e21_V_per_m2": -0.61, "asymmetry": 0.9, "isotope": "2H", "quadrupole_coupling_size_MHz": 0.042, "highest_NQR_line_MHz": 0.041}, "H3": {"Vzz_1e21_V_per_m2": 0.83, "asymmetry": 0.52, "isotope": "2H", "quadrupole_coupling_size_MHz": 0.058, "highest_NQR_line_MHz": 0.051}}}, "structure": {"cell": {"a": 4.337, "c": 8.481}, "sites": [["Li", "2a", 0, 0, 0], ["Mg", "2a", 0, 0, 0.3331], ["Al", "2a", 0, 0, 0.6693], ["H", "4c", 0.1885, 0.1885, 0.8213], ["H", "4c", 0.1894, 0.1894, 0.5171], ["H", "4c", 0.2165, 0.2165, 0.1695]], "relaxed_in": "r²SCAN", "starting_structure": "a calculated one from the Alexandria database"}, "ground_state": {"method": "r²SCAN", "program": "dft", "energy_above_hull_meV_per_atom": 9, "magnetic_order": "none"}, "notes_on_the_results": {"notes": ["By Löwdin's projections, Al's p orbital along the axis of Vzz holds 0.71 electrons, and the two across it 0.66 each on average. These counts move charge from anions to cations, so they compare only between sites with like neighbours, and to about 0.03 electron. In our tests an imbalance of under 0.2 electron followed the gradient poorly.", "Where the asymmetry is near 1, Vzz's sign and axis say little.", "The remaining notes are on the crystal's structure and ground state.", "The crystal lies 9 meV per atom above another structure of this formula, one from the Materials Project in space group P321."]}, "run_times": {"this_property": ["r²SCAN single point with electric field gradients (18 atoms, 216 k-points): 12 s on 4 vCPUs (Intel Xeon).", "r²SCAN single point (18 atoms, 216 k-points): 16 s on 4 vCPUs (Intel Xeon).", "Together these used 1.9 vCPU-minutes."]}}